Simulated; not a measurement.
{"formula": "TaPdAu2", "space_group": "P2_1/m", "property": "plasma frequency and Fermi velocity", "method": {"name": "r²SCAN", "program": "The DFT code and BoltzTraP2 26.3.1", "known_error": "In our tests on 28 metals, its plasma frequencies missed the measured ones by 13% in the median and were mostly too high, most of all in the magnets Fe and FeSn, at 1.7 and 2.6 times the measured."}, "notes": ["BoltzTraP2 interpolated the bands from 4235 irreducible k-points. The sums over the Fermi surface are at 300 K, without spin–orbit coupling. The plasma frequency is Drude's, unscreened. All electrons are taken to have one mean free path λ, which isn't calculated. Correlations that make electrons heavier are left out.", "These are the figures of the magnetic order that is given, and can change much with that order."], "caution": "The crystal's structure or ground state is in some doubt; see the notes after the results.", "structure": {"cell": {"a": 6.121, "b": 3.726, "c": 6.57, "beta": 115.96}, "sites": [["Ta", "2e", 0.2046, 0.25, 0.1206], ["Pd", "2e", 0.6815, 0.25, 0.1096], ["Au", "2e", 0.4285, 0.25, 0.6203], ["Au", "2e", 0.9487, 0.25, 0.6442]], "relaxed_in": "r²SCAN", "starting_structure": "a calculated one from the Alexandria database"}, "values": {"plasma_frequency_eV": 2.94, "rms_fermi_velocity_1e5_m_per_s": 3.64, "resistivity_times_mean_free_path_1e-16_ohm_m2": 23.1, "lowest_plasma_frequency_eV": 2.68, "highest_plasma_frequency_eV": 3.17, "resistivity_times_mean_free_path_along_best_axis_1e-16_ohm_m2": 19.2, "resistivity_times_mean_free_path_along_worst_axis_1e-16_ohm_m2": 28.7}, "ground_state": {"method": "r²SCAN", "program": "dft", "energy_above_hull_meV_per_atom": 80, "magnetic_order": "antiferromagnetic", "kind_of_order_is_decided_in_this_method": false}, "notes_on_the_results": {"notes": ["The plasma frequency is 3.17 eV at 14° from the normal to the ab plane, 2.96 along b and 2.68 at 14° from a, with a root mean square of 2.94. On their own k-mesh, these sums have 0.42 states per eV and atom at the Fermi level.", "The resistivity times λ is 19.2 × 10⁻¹⁶ Ω m² at 16° from the normal to the ab plane, 23.3 along b and 28.7 at 16° from a, with a harmonic mean of 23.1.", "The remaining notes are on the crystal's structure and ground state.", "The magnetic order is undecided, since the lowest states are too close to rank with confidence. DFT often gives a metal weak moments that the real one lacks, so this one's may not be real."]}, "run_times": {"this_property": ["r²SCAN single point with band energies, 23 runs (16 atoms, 336 k-points, spin-polarised): from 48 s (bands at 80 k-points) to 1.8 min (bands at 320 k-points) on 16 vCPUs (AMD EPYC), summing to 31 min.", "BoltzTraP2, band interpolation and Boltzmann transport, 4 runs (16 atoms, 16 bands): from 4 s (80 irreducible k-points) to 12 s (1,513 irreducible k-points) on 4 vCPUs (AMD EPYC), summing to 27 s.", "BoltzTraP2, band interpolation and Boltzmann transport (16 atoms, 16 bands, 4,235 irreducible k-points): 65 s on 32 vCPUs (AMD EPYC).", "Together these used 8.8 vCPU-hours."]}}